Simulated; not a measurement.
{"formula": "Ca4In2Al", "space_group": "R-3m", "property": "optical response and colour of a metal", "method": {"name": "r²SCAN", "program": "dft", "known_error": "In our tests on 21 metals, its reflectance near 633 nm missed the measured one by 4 percentage points in the median, but by 19 to 28 in copper, TiN and AuAl₂, and in an earlier test by 38 in VN."}, "notes": ["The spectrum is that of independent particles, without local fields or spin–orbit coupling. The free electrons' damping isn't calculated, but taken as 0.1 eV. The transitions between bands are smeared by 0.1 eV, and their lifetimes, which would smooth peaks and dips, are left out.", "A reflectance is a flat surface's at normal incidence, and the colour is that of its mirror reflection in daylight. They and ε are means over polarisations. The film is free-standing and has that mean ε, and the sunlight is AM1.5G. The sphere is far smaller than the wavelength, and a value for a range is a mean over photon energy.", "The lowest plasmon is taken as the first energy at which ε₁ rises through zero with an ε₂ under 2, or under 5 if that zero is sharp. The strongest peak of energy loss can lie far higher. Over 8 eV ε₁ often grazes zero, so the plasmon can be many eV wide, and another zero could have counted. Its energy hasn't been tested against measurement."], "values": {"unscreened_plasma_energy_of_free_electrons_eV": 2.77, "least_unscreened_plasma_energy_over_polarisations_eV": 2.33, "polarisation_of_plasmon_and_onset": "across c", "lowest_plasmon_eV": 10.36, "interband_onset_eV": null, "reflectance_percent": {"450 nm": 55, "550 nm": 61, "633 nm": 59, "650 nm": 59}, "permittivity_at_633_nm": {"ε1": -6.1, "ε2": 17}, "interband_ε2": {"0.5 eV": 56, "0.75 eV": 32, "1 eV": 30, "1.25 eV": 34, "1.5 eV": 22, "2 eV": 16, "3 eV": 6.8, "5 eV": 3.5}, "plasmonic_quality_−ε1/ε2_at_633_nm": 0.36, "colour_CIELAB": {"L*": 82, "a*": -2, "b*": 4, "C*": 5}, "sunlight_absorbed_by_an_opaque_piece_percent": 40, "daylight_through_a_10_nm_film_percent": 31, "width_of_hyperbolic_range_eV": 0.0, "absorption_of_a_small_sphere_in_water_um2_per_um3": {"400 to 700 nm": 26, "700 to 1350 nm": 5.6}, "mean_interband_ε2_from_800_to_2500_nm": 33}, "structure": {"cell": {"a": 5.337, "c": 26.36}, "sites": [["Ca", "6c", 0, 0, 0.125], ["Ca", "6c", 0, 0, 0.3753], ["In", "6c", 0, 0, 0.2525], ["Al", "3a", 0, 0, 0]], "relaxed_in": "r²SCAN", "starting_structure": "a calculated one from the Alexandria database"}, "ground_state": {"method": "r²SCAN", "program": "dft", "energy_above_hull_meV_per_atom": 89, "magnetic_order": "none"}, "notes_on_the_results": {"notes": ["The free electrons' plasma energy is 2.77 eV (3.0 across c and 2.3 along c). The plasmon is given for light polarised across c, where the crystal conducts best. That polarisation's ε₁ first rises through zero at 0.78 eV, but with an ε₂ of 31 that is too damped to count as a plasmon. The lowest zero that is sharp, or has little loss, is the plasmon at 10.36 eV.", "Up to 8 eV, the mean ε₂ of the transitions between bands has a local peak of 61 at 0.4 eV. For light polarised across c, the ε₂ of the transitions between bands is already over 1 at 0.3 eV, the lowest energy that is looked at, so no onset is given. A clear window, in which it stays under 1 just above the plasmon, is looked for only where the plasmon lies under 5 eV.", "At 633 nm, depending on the polarisation, it reflects 58% across c and 61% along c, a contrast of 3 points.", "The absorption of a small sphere of it in water has no strong, clear peak between 0.5 and 5 eV, but rises to 130 μm² per μm³ by 5 eV. The sphere's plasmon needs ε₁ near −3.5 and a small ε₂.", "From 0.3 eV, the lowest energy that is looked at, to 0.59 eV, ε₁ is negative for one polarisation and positive for another, and that is the widest of several such stretches. But to count as hyperbolic it has to be larger in size than ε₂ in both, and no such range is 0.05 eV wide. Within that stretch it comes nearest at 0.30 eV, where ε is −20 + 87i across c and 31 + 52i along c."]}, "run_times": {"this_property": ["r²SCAN single point with independent-particle optics (7 atoms, 256 k-points, 114 bands, k·p interpolation between the k-points): 78 s on 4 vCPUs (Intel Xeon)."]}}